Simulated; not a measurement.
{"formula": "C9H7FO", "space_group": "P-1", "property": "Bader charges", "method": {"name": "r²SCAN+rVV10, with Bader's analysis of the density", "program": "our DFT code", "known_error": "In our tests on over 100 crystals, our DFT code's and VASP's mean charges of an element differed by 0.01 e in the median, and by about 0.3 e at most, in perchlorates, where our DFT code's match a calculation with all the electrons."}, "notes": ["Sites are numbered by element in the order of the structure's list, and are given only where an element's atoms differ by 0.05 e or more.", "A Bader charge is not an oxidation state: in a salt it's usually smaller, and in an alloy it also counts how the atoms share the space.", "Our own script averages the atoms' charges, and gives any maximum of the density on a bond between two like atoms of a non-metal or metalloid to those atoms.", "The remaining notes are on the crystal's structure and ground state.", "In a crystal of molecules, the gap in r²SCAN+rVV10 was typically 35 to 45% narrower than by G₀W₀ in our tests."], "values": {"mean_charges_e": {"C": 0.15, "H": 0.08, "O": -1.22, "F": -0.69}, "charges_of_unlike_sites_e": {"C1": 0.0, "C2": 0.46, "C3": -0.02, "C4": 0.02, "C5": 0.02, "C6": 0.01, "C7": -0.06, "C8": 0.0, "C9": -0.04, "C10": 0.43, "C11": -0.02, "C12": -0.01, "C13": 1.02, "C14": -0.04, "C15": -0.04, "C16": 0.0, "C17": -0.02, "C18": 1.03, "H1": 0.1, "H2": 0.03, "H3": 0.08, "H4": 0.05, "H5": 0.08, "H6": 0.05, "H7": 0.12, "H8": 0.11, "H9": 0.08, "H10": 0.06, "H11": 0.07, "H12": 0.06, "H13": 0.08, "H14": 0.13}, "mean_basin_volumes_Å3": {"C": 9.4, "H": 6.4, "O": 18.8, "F": 16.2}}, "structure": {"cell": {"a": 6.449, "b": 9.21, "c": 12.057, "alpha": 98.82, "beta": 93.98, "gamma": 107.58}, "sites": [["C", "2i", 0.0034, 0.1874, 0.4392], ["C", "2i", 0.0151, 0.4882, 0.7189], ["C", "2i", 0.0484, 0.6868, 0.6121], ["C", "2i", 0.0659, 0.3997, 0.3138], ["C", "2i", 0.1361, 0.9457, 0.8855], ["C", "2i", 0.1606, 0.7173, 0.9829], ["C", "2i", 0.1796, 0.8638, 0.4862], ["C", "2i", 0.2042, 0.4608, 0.685], ["C", "2i", 0.2358, 0.6592, 0.5749], ["C", "2i", 0.2418, 0.0483, 0.8195], ["C", "2i", 0.2377, 0.8407, 0.9132], ["C", "2i", 0.3164, 0.5481, 0.6116], ["C", "2i", 0.3204, 0.7589, 0.494], ["C", "2i", 0.3379, 0.6375, 0.9831], ["C", "2i", 0.4355, 0.8408, 0.8731], ["C", "2i", 0.4385, 0.051, 0.7774], ["C", "2i", 0.4641, 0.0562, 0.1956], ["C", "2i", 0.493, 0.2817, 0.0879], ["H", "2i", -0.0214, 0.9456, 0.9111], ["H", "2i", 0.0057, 0.0924, 0.3732], ["H", "2i", -0.0012, 0.6385, 0.9462], ["H", "2i", 0.1181, 0.8538, 0.3976], ["H", "2i", 0.1664, 0.2306, 0.4876], ["H", "2i", 0.1416, 0.7683, 0.068], ["H", "2i", 0.2092, 0.3814, 0.28], ["H", "2i", 0.2584, 0.3719, 0.7152], ["H", "2i", 0.2839, 0.984, 0.5155], ["H", "2i", 0.2749, 0.5137, 0.9473], ["H", "2i", 0.3128, 0.061, 0.2279], ["H", "2i", 0.4176, 0.6453, 0.0678], ["H", "2i", 0.4629, 0.5285, 0.5829], ["H", "2i", 0.5064, 0.1331, 0.7234], ["O", "2i", 0.3279, 0.3139, 0.1088], ["O", "2i", 0.4752, 0.7581, 0.441], ["F", "2i", 0.0957, 0.6007, 0.2119], ["F", "2i", 0.1446, 0.1513, 0.7917]], "relaxed_in": "r²SCAN+rVV10", "starting_structure": "a measured one from the Crystallography Open Database"}, "ground_state": {"method": "r²SCAN+rVV10", "program": "our DFT code", "energy_above_hull_meV_per_atom": 209, "magnetic_order": "none"}, "notes_on_the_results": {"notes": ["The remaining notes are on the crystal's structure and ground state.", "Its volume ends 9% smaller than in the measured structure from which it began. The calculation leaves out thermal and zero-point expansion."]}, "run_times": {"this_property": ["Our DFT code, r²SCAN+rVV10 single point with Bader charges (72 atoms, 72 k-points): 48 s on 16 vCPUs (Intel Xeon)."]}}